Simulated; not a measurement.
{"formula": "Sr2AlNbO6", "space_group": "Fm-3m", "property": "point defect", "of": {"defect": "W on Nb's site"}, "method": {"name": "r²SCAN supercell at one k-point, searched from several starting structures in PBEsol, relaxed in VASP, given its energies by single points in our DFT code, corrected for its size, and set against HSE06's band edges", "program": "VASP 6.6.1 for the supercells' structures, with our DFT code for their energies, our DFT code for the band edges and the permittivity, and pydefect 0.10.1 for the correction", "known_error": "Twenty donors' levels were 0.15 eV from measured ones on average, but the seven deeper than 0.1 eV were 0.4 off and the worst 1.4; formation energies were 0.5 eV off for Schottky and Frenkel pairs, nearly all in halides, and a like calculation of neutral oxygen vacancies was 0.8 eV off. All those tests but the oxygen vacancies' had VASP's energies for the supercells, and not our DFT code's. The cells weren't relaxed again in our DFT code, which would usually change the energies only slightly. A capture's relaxation and emission peak are more sensitive to that."}, "notes": ["Spin–orbit coupling is left out, though it is strong in the 5d shell of W, so any level or spin that involves that shell is less sure.", "The remaining notes are on the crystal's structure and ground state.", "In a wide-gap oxide of Ti, V, Nb, Ta, Mo or W, the gap in r²SCAN is typically 0 to 15% below the measured edge of absorption, by our tests."], "caution": "Some of these results are doubtful; see the notes after them.", "structure": {"cell": {"a": 7.788}, "sites": [["Sr", "8c", 0.25, 0.25, 0.25], ["Al", "4a", 0, 0, 0], ["Nb", "4b", 0.5, 0.5, 0.5], ["O", "24e", 0.2455, 0, 0]], "relaxed_in": "r²SCAN", "starting_structure": "a calculated one from the Materials Cloud three-dimensional crystals database, as copied in the data set Massive Atomic Diversity"}, "values": {"host_band_gap_eV": 4.51, "stable_charges": [1, 0, -1], "further_charges_may_be_stable": true, "transition_levels": [{"charges": "+1/0", "above_valence_band_eV": 3.78, "below_conduction_band_eV": 0.74}, {"charges": "0/-1", "above_valence_band_eV": 4.18, "below_conduction_band_eV": 0.33}], "formation_energy_with_fermi_level_at_valence_band_top_eV": {"+1": -3.3, "0": 0.48, "-1": 4.66, "-2": 9.36}, "formation_energy_with_fermi_level_in_mid_gap_eV": -1.04, "growth_for_these_energies": {"favours_the_defect": "most", "chemical_potentials_from_elements_at_0_K_eV": {"W": 0.0, "Nb": -2.54}, "in_equilibrium_with": ["elemental W", "solid SrWO₄ from the Materials Project", "solid Sr₇W₄O₁₉ from the Materials Project", "solid Sr₃Al₂WO₉ from Alexandria"]}, "unpaired_electrons": {"+1": 0, "0": 1, "-1": 2}, "capture_of_a_carrier": {"charge_before": 0, "captures": "hole", "zero_phonon_line_eV": 3.78, "relaxation_energy_eV": null, "mean_phonon_energy_meV": null, "huang_rhys_factor": null, "classical_barrier_to_nonradiative_capture_eV": null, "emission_peak_if_radiative_eV": null, "emission_width_at_300_K_eV": null}}, "ground_state": {"method": "r²SCAN", "program": "our DFT code", "energy_above_hull_meV_per_atom": 0, "magnetic_order": "none"}, "notes_on_the_results": {"notes": ["Charges from +1 to −3 were calculated, in a supercell of 60 atoms whose images lie 9.5 Å apart. There, at one mean-value k-point, away from Γ, VASP relaxed 18 defect structures with PBEsol, and then, with r²SCAN, the best at each charge that the defect held. A relaxation stops, often at its first step in the second functional, once it is predicted to gain under 4 meV more in the first or 8 meV in the second, and that gain is counted. One that runs out of steps may have up to 50 meV left. The size correction (after Kumagai and Oba) uses a static permittivity of 26.", "Aligned by the mean electrostatic potential, HSE06's valence-band top lies 0.76 eV below r²SCAN's, and its conduction-band bottom 0.31 eV above r²SCAN's, whose gap is 3.44 eV with the supercell's settings. Unless it is said below, a deep level stays put while those edges move, so its depth changes by that edge's shift.", "The formation energies and levels are from single points in our DFT code with r²SCAN, at the same k-point, on the structures that VASP relaxed: the perfect cell's and the defect's at charges of +1, 0, −1, −2 and −3. The elements' energies are our DFT code's too, as the chemical potentials are. The structures, the spins, the orbitals that decide which states count and the relaxation that follows a capture are VASP's. So are r²SCAN's own gap and band edges above, and the energy by which the perfect crystal traps a carrier, which therefore compares only roughly with the energies here.", "At a charge of +1, it has 6 O at 1.92 Å, where Nb had 6 O at 1.98 Å. At a charge of 0, with one unpaired electron and 78% of the atoms' spin on one W, it has 6 O at 1.95 to 1.99 Å, where Nb had 6 O at 1.98 Å. At a charge of −1, with two unpaired electrons and 76% of the atoms' spin on one W, it has 6 O at 2.01 Å, where Nb had 6 O at 1.98 Å.", "At a charge of 0 the defect can capture a hole from the valence-band top, which frees 3.78 eV. The energy that the atoms then give to phonons is too sensitive to the small forces that were left on the initial structure, so it isn't given, and nor is what follows from it. Any error in HSE06's gap passes into these energies. Transitions within W's own d or f shells weren't calculated. The hole is taken from its band's edge, though by this method it first traps itself in this crystal, by perhaps 0.22 eV, which would lower the zero-phonon line by as much.", "Where W has a partly filled d or f shell, its levels are less sure, since r²SCAN misplaces such a shell. At a charge of −3 a state with two unpaired electrons lay lowest in PBEsol, but had some of its charge in a band. So the one that was kept, with no unpaired electrons, may be an excited state, and that charge more stable than it seems.", "O₂ is taken as no richer than at 1000 K and 1 bar, and all else is at 0 K. With the Fermi level less than 3.30 eV above the valence-band top its energy is below zero, so it would form until it had pushed the Fermi level back.", "At a charge of −2, where it isn't stable, the last carriers may be the band's own, which only so small a cell holds near the defect. By this method, the last electron at a charge of −1 is bound hardly more deeply, if at all, than one that traps itself in the perfect crystal, which gains 0.37 eV with its self-interaction avoided. So it may belong or pass to the host, and that charge may not be stable. Each charge's spin was chosen at a k-point that splits degenerate levels, and in PBEsol unless another came close there, so a higher one may be the true one. Only the nearest neighbours are listed, so longer bonds may be left out. In such a compound of Nb, HSE06's gap may be too wide as well as too narrow, and the levels' depths err with it. The edges' error also passes into the formation energies of charged states, and of those with a shallow or localised carrier.", "At one or more charges, the potentials at the distant atoms, on which the correction for the supercell's size is aligned, disagree among themselves. So that correction is unusually uncertain there, and the values that it's likeliest to spoil aren't given."]}, "run_times": {"this_property": ["Our DFT code, r²SCAN single point (10 atoms, 4×4×4 k-mesh): 4 s on 4 vCPUs (Intel Xeon 6975P-C).", "Our DFT code, HSE06 single point (10 atoms, 4×4×4 k-mesh): 8 s on 16 vCPUs (Intel Xeon).", "Our DFT code, r²SCAN single point with band energies (10 atoms, 6×6×6 k-mesh, bands at 4 k-points): 6 s on 4 vCPUs (Intel Xeon 6975P-C).", "Our DFT code, r²SCAN DFPT Γ-point phonons, permittivity and Born charges with their ground state (10 atoms, 4×4×4 k-mesh, further k-points of its own for the field's response): 24 s on 4 vCPUs (AMD EPYC).", "pydefect, finite-size charge corrections, 23 runs: 1 to 3 s each on 4 vCPUs (AMD EPYC), summing to 49 s.", "Our DFT code, r²SCAN single point, 6 runs (60 atoms, 1 k-point): from 11 s to 78 s (spin-polarised, charged cell) on 4 vCPUs (Intel Xeon), summing to 4.7 min.", "Its runs, timed or not, include those on the perfect crystal, and any on an element, but not those behind its hull of competing phases."]}}